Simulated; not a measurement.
{"material": "amorphous B₄₆Si₂₆P₁₈Al₁₀ oxide", "family": "silicate glasses and oxynitrides", "design": {"base": "B", "second": "P", "second_percent": 18, "third": "Al", "third_percent": 10, "fourth": "Si", "fourth_percent": 26, "nitrogen": 0}, "nominal_atomic_percent": {"Al": 3.56, "B": 16.37, "O": 64.41, "P": 6.41, "Si": 9.25}, "method": "The learned potential PET-MAD-S 1.6 cooled 6 melts of about 99 atoms (starting temperature 4000 to 4400 K) at 110 to 120 K/ps, with its pressure corrected to DFT's, to 45% of their starting temperature, and then to 300 K in a few ps. r²SCAN+rVV10 then relaxed each glass's atoms and volume at 0 K. Springs kept the hot anions from pairing. So fast a quench leaves more disorder than a real glass has, and the composition may really crystallise or unmix. VASP then calculated the cells in r²SCAN+rVV10 at one k-point, without spin. A cell counts as relaxed if no force is over 0.15 eV/Å. A learned potential proposes how the ions follow a strain or a field, and directions in which it slides are pinned. That can leave one cell's modulus a fifth too high. The moduli are Voigt's averages, an upper bound. Neighbours are counted within 1.32 times the cation's usual distance to its three nearest anions, and their means are over the cations. The mean bond length averages each kind of bond's median. The formation energy is from the elements' crystals and molecules, whose runs had their own cutoff and k-meshes, with no correction. The electrons' responses are plain r²SCAN's. The spectrum is of independent electrons on a finer mesh, with the empty bands raised by HSE06's shift. Tauc's line is fitted where α is 30,000 to 200,000 per cm, and no gap is given where it ends well below the cells' lowest transitions. The index is at 633 nm, from ε∞ in a finite field, with that spectrum's dispersion.", "check_against_measurements": {"summary": "Against measurements on dense films and bulk glasses of oxides and oxynitrides, this method's mean error, and its root-mean-square error in a change, were: density 1% low and 5% (45 cases); Young's modulus 18% low and 21% (29 cases); index 1% high and 3% (34 cases); dielectric constant κ 3% low and 37% (76 cases); Tauc gap 13% low and 23% (31 cases, and 1 with no value). Over amorphous materials of all sorts, they were 1% high and 2% for 50 bond lengths, and 1% high and 13% for 53 coordination numbers. No formation energy or thermal conductivity was compared.", "properties": {"density": {"bar": "met", "least_change_taken_as_resolved": "12%"}, "Young's modulus": {"bar": "missed, with an error in a change of 21% (23% among films), against a bar of 11% and 64% for predicting no change", "least_change_taken_as_resolved": "26%"}, "refractive index": {"bar": "missed, with an error in a change of 4.1% among films, against a bar of 3.5% and 19% for predicting no change", "least_change_taken_as_resolved": "7%"}, "dielectric constant κ": {"bar": "missed, with an error in a change of 37% (45% among films), against a bar of 15% and 90% for predicting no change", "least_change_taken_as_resolved": "57%"}, "Tauc gap": {"bar": "missed, with an error in a change of 23%, against a bar of 9% and 39% for predicting no change", "least_change_taken_as_resolved": "26%"}, "mean bond length": {"bar": "missed, with an error in a change of 2.7% among films, against a bar of 2% and 22% for predicting no change", "least_change_taken_as_resolved": "4%"}, "mean coordination number": {"bar": "missed, with an error in a change of 13% (15% among films), against a bar of 10% and 69% for predicting no change", "least_change_taken_as_resolved": "17%"}}}, "density_g_per_cm3": {"mean": 2.259, "standard_error": 0.02, "cells": 6}, "youngs_modulus_gpa": {"mean": 51.93, "standard_error": 4.213, "cells": 6}, "refractive_index": {"mean": 1.497, "standard_error": 0.006, "cells": 4}, "static_dielectric_constant": {"mean": 4.113, "standard_error": 0.082, "cells": 4}, "tauc_gap_ev": {"mean": 7.626, "standard_error": 0.138, "cells": 4}, "mean_coordination": {"mean": 3.616, "standard_error": 0.016, "cells": 6}, "mean_bond_length_angstrom": {"mean": 1.52, "standard_error": 0.002, "cells": 6}, "formation_energy_ev_per_atom": {"mean": -2.662, "standard_error": 0.008, "cells": 6}, "reuss_lower_bound_on_youngs_modulus_gpa": 42.218, "neighbours": {"Al": {"O": {"number": 4.143, "median_distance_angstrom": 1.752}}, "B": {"O": {"number": 3.124, "median_distance_angstrom": 1.373}}, "O": {"Al": {"number": 0.228, "median_distance_angstrom": 1.752}, "B": {"number": 0.793, "median_distance_angstrom": 1.373}, "P": {"number": 0.398, "median_distance_angstrom": 1.535}, "Si": {"number": 0.579, "median_distance_angstrom": 1.617}}, "P": {"O": {"number": 4.0, "median_distance_angstrom": 1.535}}, "Si": {"O": {"number": 4.018, "median_distance_angstrom": 1.617}}}, "spectrum": {"note": "Near and below the gap it includes the defect states that so fast a quench leaves.", "photon_energy_ev": [6.6, 7.1, 7.6, 8.1, 8.6, 9.1, 9.6, 10.1, 10.6], "epsilon_2": [0.002, 0.009, 0.03, 0.084, 0.23, 0.506, 0.984, 1.465, 1.709]}, "notes_on_the_results": {"remarks": ["HSE06's highest filled and lowest empty levels at Γ, which may be a defect's, lie 6.06, 6.81, 6.45, 6.38 eV apart in the cells. It puts the six levels on each side of the gap 1.12 eV further apart, on average, than r²SCAN does.", "Tauc's line is fitted to the cells' mean r²SCAN spectrum of independent electrons, raised by that much, where α is 30,000 to 200,000 cm⁻¹. α first reaches 10,000 cm⁻¹ at 7.75 eV and 100,000 cm⁻¹ at 8.95 eV.", "The cells' own indices are 1.497, 1.495, 1.513, 1.485, and those cells' mean density is 2.242 g/cm³."]}, "run_times": ["melt and quench on the learned potential PET-MAD-S 1.6 (with VASP's single points, to correct its pressure), 6 runs (98 to 101 atoms): 5,558 to 10,065 s each on 4 vCPUs (AMD EPYC).", "r²SCAN+rVV10 relaxation in VASP, 6 runs (98 to 101 atoms): 299 to 1,452 s each on 16 vCPUs (AMD EPYC, Intel Xeon).", "r²SCAN response to a field in VASP, 4 runs (98 to 101 atoms): 1,039 to 1,450 s each on 16 vCPUs (AMD EPYC, Intel Xeon).", "r²SCAN response to a field in VASP (again, by damped steps, as the Born charges had missed their sum rule), 2 runs (98 to 99 atoms): 1,577 to 1,958 s each on 16 vCPUs (AMD EPYC).", "r²SCAN+rVV10 force constants in VASP, 4 runs (98 to 101 atoms): 504 to 958 s each on 16 vCPUs (AMD EPYC, Intel Xeon).", "r²SCAN+rVV10 elastic constants in VASP, 6 runs (98 to 101 atoms): 701 to 1,150 s each on 16 vCPUs (AMD EPYC, Intel Xeon).", "HSE06 levels in VASP, 4 runs (98 to 101 atoms): 95 to 309 s each on 16 vCPUs (AMD EPYC, Intel Xeon).", "r²SCAN optical spectrum in VASP, 4 runs (98 to 101 atoms): 323 to 621 s each on 16 vCPUs (AMD EPYC, Intel Xeon)."]}